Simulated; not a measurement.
{"material": "amorphous Hf₉₂Ge₈ oxide", "family": "optical oxide films and glasses", "design": {"base": "Hf", "second": "Ge", "second_percent": 8, "third": null, "third_percent": 0, "fourth": null, "fourth_percent": 0}, "nominal_atomic_percent": {"Ge": 2.67, "Hf": 30.67, "O": 66.67}, "method": "One cell of this glass, which learned potentials quenched from the melt and DFT then relaxed. One cell's values scatter about the glass's. Springs kept the hot anions from pairing. So fast a quench leaves more disorder than a real glass has, and the composition may really crystallise or unmix. VASP then calculated the cells in r²SCAN+rVV10 at one k-point, without spin. A cell counts as relaxed if no force is over 0.15 eV/Å. A learned potential proposes how the ions follow a strain or a field, and directions in which it slides are pinned. That can leave one cell's modulus a fifth too high. The moduli are Voigt's averages, an upper bound. Neighbours are counted within 1.32 times the cation's usual distance to its three nearest anions, and their means are over the cations. The mean bond length averages each kind of bond's median. The formation energy is from the elements' crystals and molecules, whose runs had their own cutoff and k-meshes, with no correction. The electrons' responses are plain r²SCAN's. The spectrum is of independent electrons on a finer mesh, with the empty bands raised by HSE06's shift. Tauc's line is fitted where α is 30,000 to 200,000 per cm, and no gap is given where it ends well below the cells' lowest transitions. The index is at 633 nm, from ε∞ in a finite field, with that spectrum's dispersion.", "check_against_measurements": {"summary": "Against measurements on dense films and bulk glasses of oxides and oxynitrides, this method's mean error, and its root-mean-square error in a change, were: density 1% low and 5% (45 cases); Young's modulus 18% low and 21% (29 cases); index 1% high and 3% (34 cases); dielectric constant κ 3% low and 37% (76 cases); Tauc gap 13% low and 23% (31 cases, and 1 with no value). Over amorphous materials of all sorts, they were 1% high and 2% for 50 bond lengths, and 1% high and 13% for 53 coordination numbers. No formation energy or thermal conductivity was compared.", "properties": {"density": {"bar": "met", "least_change_taken_as_resolved": "12%"}, "Young's modulus": {"bar": "missed, with an error in a change of 21% (23% among films), against a bar of 11% and 64% for predicting no change", "least_change_taken_as_resolved": "26%"}, "refractive index": {"bar": "missed, with an error in a change of 4.1% among films, against a bar of 3.5% and 19% for predicting no change", "least_change_taken_as_resolved": "7%"}, "dielectric constant κ": {"bar": "missed, with an error in a change of 37% (45% among films), against a bar of 15% and 90% for predicting no change", "least_change_taken_as_resolved": "57%"}, "Tauc gap": {"bar": "missed, with an error in a change of 23%, against a bar of 9% and 39% for predicting no change", "least_change_taken_as_resolved": "26%"}, "mean bond length": {"bar": "missed, with an error in a change of 2.7% among films, against a bar of 2% and 22% for predicting no change", "least_change_taken_as_resolved": "4%"}, "mean coordination number": {"bar": "missed, with an error in a change of 13% (15% among films), against a bar of 10% and 69% for predicting no change", "least_change_taken_as_resolved": "17%"}}}, "atoms_in_the_cell": {"Ge": 2, "Hf": 31, "O": 66}, "density_g_per_cm3": 9.011, "youngs_modulus_gpa": 147.579, "mean_coordination": 6.212, "mean_bond_length_angstrom": 2.089, "formation_energy_ev_per_atom": -3.604, "bulk_modulus_gpa": 141.614, "shear_modulus_gpa": 55.635, "failures": [], "structure_from_the_learned_potential": {"cubic_cell_side_angstrom": 10.773, "positions_angstrom": {"Ge": [[3.504, 0.586, 6.116], [5.302, 3.345, 10.579]], "Hf": [[2.51, 1.28, 9.01], [0.479, 4.397, 10.135], [6.622, 8.807, 10.481], [6.631, 2.343, 5.998], [8.942, 7.228, 8.866], [0.811, 9.426, 10.588], [7.158, 3.676, 2.603], [0.216, 6.849, 4.57], [9.159, 6.894, 1.271], [6.25, 7.978, 3.221], [8.426, 9.434, 5.276], [1.962, 3.185, 5.548], [8.919, 1.641, 10.573], [1.272, 1.477, 1.3], [10.25, 4.083, 2.529], [9.685, 3.936, 7.36], [0.364, 9.238, 7.31], [9.764, 1.501, 4.78], [4.266, 1.952, 3.424], [3.605, 6.592, 10.666], [5.84, 0.507, 8.965], [4.613, 5.339, 5.598], [7.009, 0.326, 2.71], [4.242, 8.606, 7.571], [2.601, 4.706, 2.669], [7.76, 5.707, 5.653], [3.791, 9.708, 1.155], [0.103, 9.81, 3.082], [6.101, 5.337, 8.537], [2.097, 6.344, 7.74], [3.23, 8.011, 4.384]], "O": [[2.356, 8.483, 8.136], [6.009, 9.26, 8.439], [9.778, 5.943, 10.299], [6.823, 3.676, 9.76], [5.138, 10.348, 10.624], [10.407, 2.839, 0.924], [2.764, 4.751, 6.567], [6.617, 4.75, 4.277], [8.928, 10.664, 3.44], [2.765, 2.608, 2.124], [6.623, 9.751, 4.269], [7.528, 7.514, 4.817], [2.586, 1.879, 7.046], [8.091, 0.801, 5.644], [4.493, 2.01, 9.716], [10.484, 10.429, 5.681], [6.087, 6.351, 6.702], [5.535, 3.947, 6.834], [0.268, 1.203, 3.133], [0.806, 7.371, 6.511], [4.267, 8.79, 2.905], [4.945, 1.27, 5.443], [1.124, 4.79, 1.302], [1.655, 2.691, 10.086], [4.583, 4.819, 9.944], [9.739, 8.376, 4.151], [0.979, 3.914, 3.937], [8.289, 5.486, 7.803], [9.068, 8.585, 7.159], [10.456, 0.38, 0.268], [7.747, 1.844, 1.432], [8.224, 3.546, 6.058], [6.363, 2.113, 3.742], [4.979, 7.956, 0.476], [10.249, 6.119, 2.827], [0.47, 4.97, 8.035], [0.98, 10.729, 8.562], [1.386, 8.682, 4.134], [4.898, 6.72, 4.117], [7.642, 0.219, 9.938], [6.864, 9.456, 1.674], [6.78, 1.66, 7.761], [8.936, 2.988, 3.601], [2.151, 6.267, 3.973], [8.535, 4.721, 1.617], [7.34, 6.965, 1.946], [8.594, 8.305, 10.551], [4.0, 0.03, 7.894], [2.461, 0.192, 10.692], [0.059, 2.66, 6.15], [1.938, 5.845, 9.73], [2.636, 1.369, 4.644], [6.936, 6.931, 9.424], [3.754, 3.866, 4.302], [10.733, 8.312, 9.124], [3.535, 9.603, 5.762], [9.68, 3.036, 9.165], [10.546, 8.591, 1.453], [3.813, 5.731, 1.62], [1.793, 10.324, 2.012], [9.786, 5.575, 5.578], [2.442, 8.309, 0.294], [4.255, 6.791, 8.621], [3.586, 7.102, 6.238], [5.399, 3.331, 1.57], [4.838, 0.46, 2.323]]}}, "structure_relaxed_by_dft": {"cubic_cell_side_angstrom": 10.746, "positions_angstrom": {"Ge": [[3.48, 0.581, 6.106], [5.285, 3.321, 10.578]], "Hf": [[2.508, 1.273, 8.989], [0.474, 4.386, 10.102], [6.625, 8.785, 10.467], [6.622, 2.333, 5.985], [8.928, 7.193, 8.837], [0.803, 9.394, 10.543], [7.138, 3.668, 2.605], [0.215, 6.831, 4.541], [9.143, 6.89, 1.26], [6.23, 7.962, 3.205], [8.41, 9.402, 5.26], [1.964, 3.181, 5.526], [8.884, 1.654, 10.538], [1.264, 1.476, 1.275], [10.221, 4.074, 2.51], [9.672, 3.921, 7.326], [0.367, 9.211, 7.28], [9.735, 1.51, 4.756], [4.255, 1.945, 3.411], [3.594, 6.583, 10.651], [5.832, 0.499, 8.941], [4.598, 5.33, 5.584], [6.991, 0.333, 2.716], [4.244, 8.573, 7.552], [2.591, 4.688, 2.657], [7.721, 5.687, 5.658], [3.779, 9.688, 1.154], [0.102, 9.801, 3.071], [6.086, 5.321, 8.533], [2.094, 6.334, 7.727], [3.218, 7.985, 4.375]], "O": [[2.358, 8.467, 8.129], [6.005, 9.228, 8.423], [9.753, 5.915, 10.283], [6.826, 3.639, 9.78], [5.132, 10.34, 10.604], [10.361, 2.846, 0.893], [2.757, 4.732, 6.566], [6.568, 4.724, 4.288], [8.905, 10.654, 3.434], [2.747, 2.602, 2.117], [6.602, 9.726, 4.267], [7.512, 7.483, 4.792], [2.577, 1.886, 7.036], [8.068, 0.796, 5.624], [4.473, 2.001, 9.688], [10.472, 10.389, 5.623], [6.056, 6.366, 6.701], [5.552, 3.961, 6.84], [0.251, 1.234, 3.104], [0.825, 7.367, 6.468], [4.254, 8.767, 2.896], [4.924, 1.286, 5.445], [1.121, 4.767, 1.293], [1.65, 2.677, 10.065], [4.581, 4.804, 9.945], [9.703, 8.352, 4.108], [0.962, 3.918, 3.932], [8.251, 5.455, 7.785], [9.053, 8.563, 7.132], [10.422, 0.383, 0.251], [7.719, 1.844, 1.434], [8.215, 3.536, 6.025], [6.348, 2.1, 3.746], [4.957, 7.955, 0.473], [10.253, 6.109, 2.794], [0.448, 5.0, 8.008], [0.975, 10.698, 8.528], [1.381, 8.636, 4.081], [4.89, 6.712, 4.12], [7.623, 0.2, 9.931], [6.85, 9.435, 1.679], [6.796, 1.665, 7.755], [8.895, 2.99, 3.59], [2.158, 6.233, 3.978], [8.504, 4.728, 1.627], [7.309, 6.959, 1.908], [8.603, 8.293, 10.506], [3.998, 0.021, 7.869], [2.444, 0.168, 10.654], [0.069, 2.655, 6.132], [1.939, 5.812, 9.715], [2.617, 1.352, 4.627], [6.928, 6.912, 9.415], [3.736, 3.848, 4.295], [10.728, 8.25, 9.081], [3.527, 9.57, 5.746], [9.665, 3.023, 9.124], [10.515, 8.583, 1.441], [3.82, 5.721, 1.631], [1.8, 10.321, 2.018], [9.751, 5.576, 5.565], [2.419, 8.276, 0.315], [4.234, 6.754, 8.606], [3.569, 7.08, 6.226], [5.357, 3.299, 1.603], [4.826, 0.446, 2.324]]}}, "run_times": ["melt and quench on the learned potential PET-MAD-S 1.6 (with VASP's single points, to correct its pressure), 6 runs (99 to 102 atoms): 4,153 to 6,294 s each on 4 vCPUs (AMD EPYC, Intel Xeon).", "r²SCAN+rVV10 relaxation in VASP, 6 runs (99 to 102 atoms): 505 to 1,261 s each on 16 vCPUs (AMD EPYC, Intel Xeon).", "r²SCAN response to a field in VASP, 4 runs (99 to 102 atoms): 2,092 to 2,580 s each on 16 vCPUs (AMD EPYC).", "r²SCAN+rVV10 force constants in VASP, 4 runs (99 to 102 atoms): 1,067 to 1,707 s each on 16 vCPUs (AMD EPYC, Intel Xeon).", "r²SCAN+rVV10 elastic constants in VASP, 6 runs (99 to 102 atoms): 1,737 to 2,545 s each on 16 vCPUs (AMD EPYC, Intel Xeon).", "HSE06 levels in VASP, 4 runs (99 to 102 atoms): 299 to 448 s each on 16 vCPUs (AMD EPYC, Intel Xeon).", "r²SCAN optical spectrum in VASP, 4 runs (99 to 102 atoms): 801 to 1,399 s each on 16 vCPUs (AMD EPYC, Intel Xeon)."]}